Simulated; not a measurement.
{"material": "amorphous SiO₂/largely crystalline HfO₂ with an oxide layer of 50% Ge and 50% Y", "family": "dipole layers between amorphous silica and largely crystalline hafnia", "design": {"dopant": "Y", "codopant": "Ge", "share": 50}, "added_cations_1e14_per_cm2": {"Ge": 3.63, "Y": 3.63}, "method": "Learned potentials made this structure. NEP89 quenched the two films, and PET-MAD relaxed them, and then, with every mass set to 25 u, melted the middle of the stack at 5000 K, held it at 3200 K for 4.5 ps, cooled it to 1400 K in 9 ps and then to 100 K, and relaxed it. r²SCAN at 500 eV (PAW, Γ point, dipole correction) then relaxed it for up to 12 steps, towards 0.12 eV/Å. Atoms tagged 0 stayed where the potentials put them, and those tagged 2 moved as one body. The undoped stacks' and crystalline oxides' values were calculated beforehand in the DFT code, with the same PAW files. A threshold shift is the vacuum step of a blank, which is the same stack with a layer of HfO₂, less this stack's.", "check_against_measurements": "This method missed its check: for six elements, differences between mean shifts were 0.32 V off, where 0.25 was allowed and predicting no change gives 0.44. That supports a large change's direction, and not its size. The other quantities are unchecked. No measured shift was compared for Ge. Measured with Y alone, in other stacks: −0.14 V for 0.1 nm of its oxide, and −0.22 V for 0.7 nm (Zheng et al., IEEE Transactions on Electron Devices, 2022).", "limits": "There is no silicon channel, gate metal or fixed charge, and the layer was put at the interface by hand. The potentials have no explicit long-range electrostatics. PET-MAD's energies favour large dipoles more than r²SCAN's do, so it probably exaggerates differences between layers. The slab's free faces can set its gap. The melt's height is fixed by an assumed volume for each oxide, which the added thickness mostly repeats.", "note": "This is one small glass. Its step scatters from glass to glass by 0.6 to 1.2 V, depending on the layer, so only the mean of many is a prediction. A state's shares are as the DFT code divides it among the atoms, and another division would give other shares.", "zero_of_the_shifts": "The blank only adds HfO₂ to HfO₂, which should shift nothing, yet its vacuum step lies 0.26 ± 0.05 V from that of the stack with no layer, for an unknown cause. So the zero of these shifts is unsure by about that much, and those from the blank were mostly more negative than the measured ones. This layer's mean shift is negative from the blank and positive from the stack with no layer, so the calculation doesn't show which way it moves a threshold.", "threshold_shift_of_all_cells_V": {"mean": -0.162, "standard_error": 0.073, "cells": 127, "mean_from_the_stack_with_no_layer": 0.098}, "r2SCAN": {"vacuum_step_hafnia_less_silica_eV": -1.958, "slab_gap_eV": 4.178, "highest_filled_state_shares": {"Si": 0.03, "O": 0.95, "Hf": 0.0, "Y": 0.01, "Ge": 0.0}, "lowest_empty_state_shares": {"Si": 0.0, "O": 0.41, "Hf": 0.56, "Y": 0.0, "Ge": 0.03}, "threshold_shift_V": 0.117, "largest_force_left_eV_per_angstrom": 0.086, "dopants": {"Ge": {"effective_coordination_number": 4.17, "oxygen_bond_angstrom": 1.776, "share_of_its_oxygens_on_Si": 0.33, "share_of_its_oxygens_on_Hf": 0.73}, "Y": {"effective_coordination_number": 5.18, "oxygen_bond_angstrom": 2.25, "share_of_its_oxygens_on_Si": 0.61, "share_of_its_oxygens_on_Hf": 0.56}}, "Si_O_Si_bridges": 37, "oxygens_on_one_Si": 22, "O_O_bonds": 0}, "structure_from_the_learned_potentials": {"cell_angstrom": [10.5, 10.5, 29.0], "elements": "Si O O O O Si Si O O O Si O Si O O Si Si O Si Si O O O O O O O Si O O Si O O O O O O O Si O Si Si O O Si O Si O O O O Si O O O O Si O O O Si O O Si O O Si O O Si Si Si O O O O Hf O O Hf Hf O O O O O Hf O O O O O Hf O O O Hf O O O O O O Hf O O Hf Hf Hf O O O O O Hf O O Hf Hf Hf O O Hf O O Hf O O O O Hf Hf O O Hf O Hf O Hf Hf O Hf Hf O Y Y Y O Ge Ge O O Ge Ge O O O O O O Y O O O O O", "tags": "1111101001001000110101010100110100111100100110101001001000011110010110111121112112111211121211222122111121221212211111122222212121221122221222221111111111111111111111", "positions_angstrom": [[0.273, 8.749, 14.376], [6.518, 9.246, 12.187], [1.429, 5.626, 10.024], [8.422, 9.14, 10.459], [7.312, 3.39, 14.528], [1.683, 9.349, 5.806], [0.284, 6.805, 10.185], [3.358, 4.165, 8.402], [4.925, 0.256, 5.563], [6.585, 1.23, 15.857], [9.61, 0.079, 5.99], [5.833, 0.377, 8.03], [3.468, 4.264, 12.81], [0.012, 7.313, 8.682], [5.95, 8.423, 5.234], [5.747, 9.278, 8.3], [7.822, 2.621, 9.86], [3.983, 4.873, 14.252], [7.364, 8.308, 6.078], [4.818, 2.276, 10.848], [2.105, 6.207, 7.649], [1.681, 10.444, 12.002], [8.967, 1.576, 5.812], [7.012, 6.046, 15.247], [4.511, 8.769, 7.355], [5.734, 8.92, 9.843], [7.072, 8.589, 7.661], [4.584, 9.181, 5.761], [9.059, 1.549, 15.099], [4.595, 7.514, 15.688], [1.116, 0.447, 8.111], [4.527, 3.648, 11.71], [8.209, 4.13, 6.502], [3.106, 8.949, 5.083], [7.028, 6.856, 10.696], [0.677, 8.136, 11.062], [6.236, 2.259, 10.115], [4.805, 1.008, 11.915], [8.014, 2.541, 6.734], [8.266, 6.064, 8.403], [7.008, 8.51, 10.8], [0.682, 6.831, 7.278], [0.907, 7.991, 6.199], [4.855, 10.213, 14.023], [5.854, 0.064, 12.815], [1.533, 2.036, 8.096], [7.548, 1.758, 14.659], [8.243, 2.182, 8.306], [3.955, 6.175, 9.757], [2.145, 10.183, 7.118], [6.48, 2.259, 6.326], [1.789, 9.356, 10.838], [10.131, 0.107, 7.548], [10.202, 5.732, 6.622], [9.483, 6.106, 10.785], [7.892, 6.78, 5.909], [8.597, 5.654, 6.853], [3.987, 2.076, 7.136], [8.492, 9.428, 5.671], [7.773, 4.238, 10.132], [4.023, 3.727, 19.125], [2.436, 3.099, 13.212], [8.804, 1.842, 10.838], [5.31, 1.259, 6.767], [0.48, 10.253, 5.112], [3.605, 2.011, 9.783], [3.064, 2.584, 8.334], [1.165, 10.255, 9.586], [3.748, 3.865, 17.503], [2.675, 5.5, 8.969], [1.757, 9.396, 16.952], [8.085, 5.808, 9.998], [0.594, 2.88, 17.141], [3.572, 10.336, 20.278], [1.933, 9.128, 22.103], [8.767, 5.282, 18.457], [7.845, 9.127, 18.23], [3.385, 2.338, 19.655], [8.932, 9.128, 22.102], [5.283, 2.66, 16.676], [1.916, 6.648, 19.657], [3.684, 8.801, 23.916], [3.612, 4.981, 20.062], [9.572, 4.87, 15.976], [0.375, 7.743, 20.064], [1.929, 1.155, 21.902], [0.0, 1.146, 16.341], [4.459, 7.476, 12.736], [1.146, 5.458, 18.082], [5.432, 3.876, 22.102], [1.767, 5.852, 15.403], [8.933, 3.879, 22.105], [5.563, 7.246, 19.808], [3.037, 9.771, 16.103], [3.682, 1.108, 23.856], [0.182, 6.361, 23.867], [3.684, 10.24, 22.385], [0.161, 5.168, 20.329], [7.183, 6.359, 23.861], [1.934, 3.879, 22.1], [9.228, 7.745, 17.9], [7.27, 0.246, 20.133], [3.651, 7.597, 19.753], [5.275, 0.598, 19.638], [0.185, 3.55, 23.915], [7.553, 8.001, 19.935], [5.432, 7.655, 23.492], [0.182, 10.242, 22.386], [10.367, 3.985, 18.663], [7.181, 3.55, 23.917], [9.978, 7.47, 14.931], [0.182, 8.803, 23.915], [8.93, 1.156, 21.905], [0.151, 10.439, 20.325], [1.862, 0.962, 19.794], [1.38, 1.561, 15.063], [2.779, 5.698, 12.258], [9.114, 1.176, 19.828], [9.192, 6.782, 19.827], [8.932, 7.656, 23.493], [8.934, 6.407, 21.908], [3.684, 6.359, 23.864], [5.432, 2.404, 23.491], [5.43, 1.154, 21.906], [0.182, 1.109, 23.858], [3.244, 6.862, 14.3], [7.181, 8.801, 23.916], [1.446, 0.191, 17.925], [5.43, 6.402, 21.908], [6.929, 8.595, 16.488], [8.933, 2.404, 23.491], [1.932, 7.656, 23.496], [6.964, 3.968, 17.054], [6.984, 5.371, 20.243], [0.183, 4.994, 22.393], [5.434, 9.126, 22.1], [3.684, 4.993, 22.391], [7.183, 1.108, 23.863], [0.206, 6.551, 16.499], [7.183, 4.991, 22.39], [1.931, 6.407, 21.911], [1.933, 2.404, 23.488], [7.184, 10.242, 22.389], [3.682, 3.55, 23.916], [9.661, 0.004, 11.489], [2.868, 0.872, 13.682], [5.11, 9.916, 16.17], [7.117, 1.009, 13.284], [7.242, 4.286, 18.859], [6.118, 7.004, 16.375], [3.14, 8.55, 10.587], [1.608, 7.903, 17.531], [7.91, 4.61, 15.646], [3.698, 6.997, 11.277], [5.684, 9.238, 18.757], [5.66, 3.29, 19.08], [4.032, 2.229, 15.299], [8.988, 0.299, 17.973], [4.906, 1.057, 17.761], [0.376, 2.386, 19.779], [2.261, 3.611, 15.577], [1.809, 8.307, 13.998], [8.415, 2.96, 19.162], [5.927, 6.384, 18.01], [9.938, 9.698, 13.438], [0.464, 9.606, 15.881]]}, "structure_after_r2SCAN": {"cell_angstrom": [10.5, 10.5, 29.0], "elements": "Si O O O O Si Si O O O Si O Si O O Si Si O Si Si O O O O O O O Si O O Si O O O O O O O Si O Si Si O O Si O Si O O O O Si O O O O Si O O O Si O O Si O O Si O O Si Si Si O O O O Hf O O Hf Hf O O O O O Hf O O O O O Hf O O O Hf O O O O O O Hf O O Hf Hf Hf O O O O O Hf O O Hf Hf Hf O O Hf O O Hf O O O O Hf Hf O O Hf O Hf O Hf Hf O Hf Hf O Y Y Y O Ge Ge O O Ge Ge O O O O O O Y O O O O O", "tags": "1111101001001000110101010100110100111100100110101001001000011110010110111121112112111211121211222122111121221212211111122222212121221122221222221111111111111111111111", "positions_angstrom": [[0.107, 8.318, 14.369], [6.355, 8.955, 12.191], [1.412, 5.613, 10.018], [8.325, 9.051, 10.503], [7.328, 3.056, 14.405], [1.683, 9.349, 5.806], [0.232, 6.753, 10.167], [3.358, 4.165, 8.402], [4.925, 0.256, 5.563], [6.396, 0.909, 15.72], [9.61, 0.079, 5.99], [5.833, 0.377, 8.03], [3.367, 4.019, 12.846], [0.012, 7.313, 8.682], [5.95, 8.423, 5.234], [5.747, 9.278, 8.3], [7.813, 2.538, 9.866], [3.864, 4.564, 14.313], [7.364, 8.308, 6.078], [4.801, 2.144, 10.84], [2.105, 6.207, 7.649], [1.431, 10.349, 12.03], [8.967, 1.576, 5.812], [6.952, 5.676, 15.306], [4.511, 8.769, 7.355], [5.686, 8.87, 9.824], [7.072, 8.589, 7.661], [4.584, 9.181, 5.761], [8.909, 1.122, 15.118], [4.5, 7.113, 15.738], [1.116, 0.447, 8.111], [4.476, 3.444, 11.786], [8.209, 4.13, 6.502], [3.106, 8.949, 5.083], [6.959, 6.729, 10.648], [0.562, 8.087, 11.046], [6.223, 2.189, 10.129], [4.757, 0.805, 11.821], [8.014, 2.541, 6.734], [8.266, 6.064, 8.403], [6.925, 8.365, 10.776], [0.682, 6.831, 7.278], [0.907, 7.991, 6.199], [4.706, 10.001, 13.934], [5.733, -0.178, 12.74], [1.533, 2.036, 8.096], [7.44, 1.429, 14.597], [8.243, 2.182, 8.306], [3.912, 6.155, 9.834], [2.145, 10.183, 7.118], [6.48, 2.259, 6.326], [1.675, 9.29, 10.85], [10.131, 0.107, 7.548], [10.202, 5.732, 6.622], [9.446, 6.033, 10.764], [7.892, 6.78, 5.909], [8.597, 5.654, 6.853], [3.987, 2.076, 7.136], [8.492, 9.428, 5.671], [7.775, 4.154, 10.117], [3.816, 3.162, 19.142], [2.324, 2.849, 13.211], [8.765, 1.726, 10.847], [5.31, 1.259, 6.767], [0.48, 10.253, 5.112], [3.592, 1.969, 9.765], [3.064, 2.584, 8.334], [1.248, 10.196, 9.551], [3.488, 3.331, 17.545], [2.675, 5.5, 8.969], [1.64, 8.924, 16.948], [8.056, 5.721, 9.972], [0.446, 2.391, 17.142], [3.332, 9.749, 20.287], [1.72, 8.533, 22.111], [8.563, 4.814, 18.441], [7.681, 8.661, 18.322], [3.295, 1.714, 19.656], [8.718, 8.533, 22.109], [5.113, 2.193, 16.724], [1.726, 6.075, 19.704], [3.47, 8.207, 23.923], [3.342, 4.352, 20.116], [9.465, 4.416, 16.038], [0.2, 7.19, 20.113], [1.715, 0.56, 21.909], [-0.117, 0.679, 16.302], [4.353, 7.202, 12.88], [0.941, 4.975, 18.094], [5.219, 3.281, 22.109], [1.624, 5.479, 15.454], [8.72, 3.285, 22.112], [5.396, 6.715, 19.848], [2.935, 9.254, 16.104], [3.468, 0.514, 23.863], [-0.032, 5.766, 23.874], [3.47, 9.646, 22.393], [-0.051, 4.603, 20.333], [6.969, 5.765, 23.869], [1.72, 3.284, 22.108], [9.063, 7.289, 17.961], [7.083, -0.284, 20.107], [3.474, 6.979, 19.808], [5.046, -0.009, 19.636], [-0.028, 2.955, 23.922], [7.389, 7.478, 20.0], [5.218, 7.06, 23.499], [-0.032, 9.648, 22.394], [10.161, 3.486, 18.63], [6.968, 2.955, 23.924], [9.825, 7.035, 14.947], [-0.032, 8.208, 23.922], [8.716, 0.561, 21.912], [-0.061, 9.916, 20.322], [1.653, 0.42, 19.804], [1.224, 1.174, 15.016], [2.676, 5.453, 12.308], [8.919, 0.701, 19.831], [9.009, 6.26, 19.854], [8.718, 7.061, 23.5], [8.72, 5.812, 21.915], [3.47, 5.764, 23.871], [5.218, 1.809, 23.499], [5.216, 0.56, 21.913], [-0.032, 0.514, 23.866], [3.087, 6.518, 14.377], [6.967, 8.206, 23.924], [1.329, -0.276, 17.906], [5.216, 5.808, 21.916], [6.775, 8.184, 16.574], [8.719, 1.809, 23.498], [1.718, 7.062, 23.503], [6.805, 3.5, 16.982], [6.784, 4.829, 20.254], [-0.031, 4.4, 22.4], [5.22, 8.531, 22.107], [3.47, 4.398, 22.398], [6.97, 0.514, 23.87], [0.041, 6.155, 16.541], [6.969, 4.397, 22.397], [1.718, 5.812, 21.918], [1.719, 1.81, 23.495], [6.97, 9.648, 22.396], [3.469, 2.956, 23.923], [9.481, -0.129, 11.665], [2.75, 0.677, 13.607], [4.999, 9.485, 16.023], [7.062, 0.698, 13.189], [7.047, 3.825, 18.81], [5.999, 6.575, 16.432], [3.057, 8.474, 10.826], [1.45, 7.452, 17.557], [7.811, 4.202, 15.632], [3.569, 6.856, 11.4], [5.475, 8.639, 18.873], [5.465, 2.844, 19.004], [3.848, 1.88, 15.326], [8.827, -0.178, 17.994], [4.885, 0.497, 17.733], [0.191, 1.868, 19.741], [2.076, 3.243, 15.619], [1.625, 7.891, 13.945], [8.213, 2.481, 19.141], [5.798, 5.869, 18.03], [9.746, 9.307, 13.502], [0.355, 9.152, 15.879]]}, "run_times": ["melt and quench of 2 cells with the learned potential PET-MAD, 64 runs (166 atoms): 2,985 to 5,822 s each on 4 vCPUs (AMD EPYC, Intel Xeon).", "r²SCAN relaxation, 128 runs (166 atoms): 103 to 894 s each on 16 vCPUs (AMD EPYC, Intel Xeon).", "HSE06 single point, 4 runs (166 atoms): 470 to 863 s each on 16 vCPUs (AMD EPYC, Intel Xeon)."]}